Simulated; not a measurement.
{"property": "segregation of a dopant, solute or vacancy to a planar fault", "host": "Pt", "host_structure": "fcc", "fault": "coherent twin boundary on (1 1 1)", "guest": "Os on a site of Pt", "series": ["Guests on sites of Pt at the coherent twin boundary on (1 1 1) in fcc Pt"], "definition": "A segregation energy is that of the cell with the guest at a site, less that with it at the reference, 9.1 Å from the fault's middle. A negative one means that the fault binds the guest.", "method": "r²SCAN, with plane waves and PAW, in a fixed periodic cell of 192 sites, in which the faults lie 18 Å apart and the guest 9.7 Å from its images. The learned potential PET-MAD, which knows no charge, relaxed 15 starts, with the guest or its neighbours pushed off each site. r²SCAN relaxed every atom, from each ideal site, keeping each start's symmetry. The plane waves faded out smoothly about a cutoff of 570 eV, with Gaussian smearing of 0.2 eV, and energies are taken to zero width. It was relaxed on 4×4×1 k-points, and its energy is on 7×7×2. The DFT code's search for lower electronic states ran on each final structure, on the coarser mesh, and included magnetic ones. PBEsol and RPBE repeated the main sites as single points on r²SCAN's structures, at 330 and 330 eV. The structures were scaled by 0.994 for PBEsol and 1.013 for RPBE, which brings the pure host to that functional's own volume. There is no spin–orbit coupling, and no vibration or temperature. Neighbours are listed out to 3.40 Å, or to 1.22 times the nearest one's distance if that is more.", "known_errors": "No segregation energy has been checked directly. The changes that they imply in an intrinsic fault's energy missed their check against four measured alloys of Cu and Ag, with 5 to 10% of solute: all fell, as measured, but the median error was 75% (8 mJ/m²), and the three of Cu fell too far. Wider or longer cells, or denser k-meshes, moved the energies of ten substitutional solutes in nonmagnetic elemental metals by 0.005 eV (5%) on average, and at most by 0.02. Larger cells weren't tried in compounds. A search with three times the starts and no symmetry changed one of 13 cases drawn at random, none of them an interstitial, by over 0.01 eV. That was Ni in TiN, by 0.06, which can leave its site in several directions. A metal's expansion is an estimate, corrected by the finer mesh's stress and a guessed stiffness, and can differ by 0.05 Å from its relaxed structure's.", "doubts": ["Some of these results are doubtful; see the notes after them."], "segregation_energy_on_the_site_nearest_the_fault's_middle_eV": {"r2SCAN": -0.029, "PBEsol": -0.03, "RPBE": -0.026}, "agreement": "The methods agree on the sign. They span 0.004, or 14% of their mean size.", "sites": [{"height_ang": 0.0, "segregation_energy_eV": {"r2SCAN": -0.029, "PBEsol": -0.03, "RPBE": -0.026}, "r2SCAN": {"without_the_guest": {"stacking": "hexagonal", "neighbours_ang": "6 Pt at 2.787, 6 Pt at 2.808", "bader_charge_e": -0.01}, "neighbours_ang": "12 Pt at 2.754", "move_off_the_site_ang": 0.0, "bader_charge_e": 0.51, "segregation_on_the_coarser_mesh_eV": -0.029}}, {"height_ang": -2.3, "segregation_energy_eV": {"r2SCAN": 0.021, "PBEsol": 0.009, "RPBE": 0.014}, "r2SCAN": {"without_the_guest": {"stacking": "cubic", "neighbours_ang": "9 Pt at 2.786, 3 Pt at 2.808", "bader_charge_e": 0.0}, "neighbours_ang": "3 Pt at 2.738, 6 Pt at 2.755, 3 Pt at 2.760", "move_off_the_site_ang": 0.01, "bader_charge_e": 0.53, "segregation_on_the_coarser_mesh_eV": 0.021}}, {"height_ang": -4.57, "segregation_energy_eV": {"r2SCAN": -0.023}, "r2SCAN": {"without_the_guest": {"stacking": "cubic", "neighbours_ang": "12 Pt at 2.786", "bader_charge_e": 0.0}, "neighbours_ang": "3 Pt at 2.736, 3 Pt at 2.746, 6 Pt at 2.754", "move_off_the_site_ang": 0.01, "bader_charge_e": 0.53, "segregation_on_the_coarser_mesh_eV": -0.024}}, {"height_ang": -6.85, "segregation_energy_eV": {"r2SCAN": -0.015}, "r2SCAN": {"without_the_guest": {"stacking": "cubic", "neighbours_ang": "12 Pt at 2.787", "bader_charge_e": 0.0}, "neighbours_ang": "6 Pt at 2.741, 6 Pt at 2.755", "move_off_the_site_ang": 0.0, "bader_charge_e": 0.53, "segregation_on_the_coarser_mesh_eV": -0.012}}, {"height_ang": -9.12, "role": "the reference", "stands_at_eV": 0.0, "r2SCAN": {"without_the_guest": {"stacking": "cubic", "neighbours_ang": "12 Pt at 2.787", "bader_charge_e": 0.0}, "neighbours_ang": "6 Pt at 2.741, 6 Pt at 2.755", "move_off_the_site_ang": 0.0, "bader_charge_e": 0.53}}], "change_in_the_fault's_energy_for_each_percent_of_those_sites_mJ_per_m2": {"about": "It's an estimate for dilute guests spread at random, with no segregation. One part sums the energies on the 5 atomic planes of Pt nearest the fault, and is uncertain by about 1.8, from the reference alone. The other is from the fault's own stress, as each per cent changes the lattice by −0.032%, taken as alike along all axes.", "r2SCAN": -1.4, "its_parts": {"from_the_sites": -0.8, "from_the_lattice": -0.6}}, "relaxation_volume_at_the_reference_from_the_cell's_pressure_r2SCAN_ang3": -1.5, "clean_fault_r2SCAN": {"energy_mJ_per_m2": 163, "expansion_along_the_normal_ang": 0.04, "volume_for_each_site_ang3": 15.34}, "perfect_crystal_r2SCAN": {"space_group": "Fm-3m (225)", "unstrained_cell_to_which_the_indices_refer": {"a_ang": 3.942, "b_ang": 3.942, "c_ang": 3.942, "alpha": 90.0, "beta": 90.0, "gamma": 90.0}, "bulk_modulus_at_fixed_shape_and_sites_GPa": 271}, "structures_r2SCAN": {"about": "The atoms are those nearest the guest, in Å from it, with z along the fault's normal.", "cell_ang": [[8.361, -4.827, 0.0], [0.0, 9.655, 0.0], [0.0, 0.0, 36.49]], "at_a_height_of_0.0_ang": ["Os 0.000 0.000 0.000", "Pt 1.371 2.389 0.000", "Pt 2.754 -0.007 0.000", "Pt -1.383 -2.382 0.000", "Pt 1.383 -2.382 0.000", "Pt -2.754 -0.007 0.000", "Pt -1.371 2.389 0.000", "Pt -1.374 0.793 -2.252", "Pt -1.374 0.793 2.252", "Pt 0.000 -1.586 -2.252", "Pt 0.000 -1.586 2.252", "Pt 1.374 0.793 -2.252", "Pt 1.374 0.793 2.252", "Pt -2.810 -1.622 -2.303", "Pt -2.810 -1.622 2.303", "Pt 2.810 -1.622 -2.303", "Pt 2.810 -1.622 2.303", "Pt 0.000 3.244 -2.303", "Pt 0.000 3.244 2.303", "Pt 4.173 2.409 0.000", "Pt 0.000 -4.819 0.000", "Pt -4.173 2.409 0.000", "Pt -1.397 -0.806 -4.549", "Pt -1.397 -0.806 4.549", "Pt 0.000 1.613 -4.549", "Pt 0.000 1.613 4.549", "Pt 1.397 -0.806 -4.549", "Pt 1.397 -0.806 4.549", "Pt 4.172 0.793 -2.296", "Pt 4.172 0.793 2.296"], "at_the_reference": ["Os 0.000 0.000 0.000", "Pt 1.373 0.793 -2.236", "Pt -1.373 -0.793 2.236", "Pt 1.373 -0.793 2.236", "Pt 0.000 -1.585 -2.236", "Pt 0.000 1.585 2.236", "Pt -1.373 0.793 -2.236", "Pt 1.377 2.386 0.000", "Pt 2.755 0.000 0.000", "Pt -1.377 -2.386 0.000", "Pt 1.377 -2.386 0.000", "Pt -2.755 0.000 0.000", "Pt -1.377 2.386 0.000", "Pt 2.810 1.622 2.280", "Pt -2.810 -1.622 -2.280", "Pt 0.000 -3.245 2.280", "Pt 2.810 -1.622 -2.280", "Pt -2.810 1.622 2.280", "Pt 0.000 3.245 -2.280", "Pt 1.398 0.807 4.530", "Pt -1.398 -0.807 -4.530", "Pt 0.000 -1.614 4.530", "Pt 1.398 -0.807 -4.530", "Pt -1.398 0.807 4.530", "Pt 0.000 1.614 -4.530", "Pt -4.169 -0.791 2.270", "Pt 2.769 3.215 -2.270", "Pt -2.769 -3.215 2.270", "Pt 4.169 0.791 -2.270", "Pt -1.399 -4.006 -2.270"]}, "notes_on_the_results": {"doubts": ["The two farthest sites differ by 0.015 eV, or 52% of the largest energy near the fault, so the reference is that uncertain."]}, "run_times": ["r²SCAN relaxation of the perfect crystal, in the DFT code (1 atoms): 16 s on 8 vCPUs (AMD EPYC).", "r²SCAN relaxation of a fault, with single points of it and of the perfect crystal, in the DFT code, in which at least one calculation stopped for want of memory (16 atoms): 1,510 s on 16 vCPUs (Intel Xeon).", "a search of a guest's sites and forms on the learned potential PET-MAD (192 atoms): 85 s on 16 vCPUs (AMD EPYC).", "r²SCAN runs of the wide cell without a guest, in the DFT code (192 atoms): 129 s on 16 vCPUs (Intel Xeon 6975P-C).", "r²SCAN runs of the wide cell without a guest, in the DFT code (192 atoms): 38 s on one H100.", "r²SCAN relaxation and single point of a guest at one site, in the DFT code, 5 runs (192 atoms): 2,179 to 5,679 s each on 32 vCPUs (AMD EPYC, AMD EPYC 9755, Intel Xeon).", "PBEsol search for the perfect crystal's volume, in the DFT code (1 atoms): 5 s on 8 vCPUs (AMD EPYC).", "PBEsol single points on r²SCAN's structures, in the DFT code, 3 runs (192 atoms): 1,036 to 2,201 s each on 16 vCPUs (Intel Xeon, Intel Xeon 6975P-C).", "RPBE search for the perfect crystal's volume, in the DFT code (1 atoms): 5 s on 8 vCPUs (AMD EPYC).", "RPBE single points on r²SCAN's structures, in the DFT code, 3 runs (192 atoms): 1,189 to 2,740 s each on 16 vCPUs (AMD EPYC 9755, Intel Xeon)."]}